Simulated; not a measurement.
{"formula": "C22H24Cd2N10O12S2", "space_group": "P-1", "property": "effective masses", "method": {"name": "r²SCAN+rVV10 without spin–orbit coupling or phonons, as the bare bands' conductivity masses, averaged over each edge's carriers at 300 K", "program": "The DFT code and BoltzTraP2 26.3.1"}, "notes": ["A carrier's mass is the harmonic mean over directions.", "The distance to the next band is the least at one k-point, among the states within 0.1 eV of the edge.", "A density-of-states mass gives the effective density of states at 300 K, and can lie under the conductivity mass where a band isn't parabolic.", "Values are capped at 50 mₑ. A heavier mass is only rough, and the interpolation's noise can make it far too light.", "Coordinates of k are in the reciprocal axes of the conventional cell.", "The remaining notes are on the crystal's structure and ground state.", "The gap in r²SCAN+rVV10 is typically 20 to 30% too narrow, by our tests."], "caution": "Some of these results are doubtful; see the notes after them.", "values": {"electron_mass_mₑ": "over 50", "electron_masses_by_direction_mₑ": {"at 7° from [101]": "over 50", "at 4° from [10−1]": "over 50", "at 6° from the normal to the ac plane": "over 50"}, "electron_density_of_states_mass_mₑ": 18, "effective_density_of_conduction_states_at_300_K_per_cm3": 1.9e+21, "conduction_bottom_at": "zone-boundary point k = (0.5, 0, 0)", "distance_to_the_next_conduction_band_eV": 0.36, "hole_mass_mₑ": 39, "hole_masses_by_direction_mₑ": {"at 3° from the normal to the bc plane": 18, "at 10° from the normal to the ab plane": "over 50", "at 2° from b": "over 50"}, "hole_density_of_states_mass_mₑ": 13, "effective_density_of_valence_states_at_300_K_per_cm3": 1.2e+21, "valence_top_at": "zone-boundary point k = (0, 0.5, 0)", "distance_to_the_next_valence_band_eV": 0.0}, "structure": {"cell": {"a": 8.754, "b": 9.49, "c": 9.756, "alpha": 74.52, "beta": 79.7, "gamma": 76.89}, "sites": [["Cd", "2i", 0.0638, 0.1218, 0.1173], ["C", "2i", 0.1622, 0.5868, 0.5465], ["C", "2i", 0.19, 0.0533, 0.428], ["C", "2i", 0.2149, 0.4081, 0.1599], ["C", "2i", 0.2453, 0.2771, 0.2856], ["C", "2i", 0.2827, 0.0534, 0.5288], ["C", "2i", 0.3024, 0.63, 0.4584], ["C", "2i", 0.3438, 0.2834, 0.3805], ["C", "2i", 0.3615, 0.171, 0.5041], ["C", "2i", 0.3567, 0.3054, 0.9112], ["C", "2i", 0.4121, 0.9032, 0.0807], ["C", "2i", 0.4283, 0.1443, 0.9634], ["O", "2i", 0.0653, 0.2859, 0.7361], ["O", "2i", 0.0755, 0.8722, 0.2727], ["O", "2i", 0.0984, 0.0627, 0.8751], ["O", "2i", 0.1709, 0.7454, 1.0052], ["O", "2i", 0.1892, 0.7679, 0.7763], ["O", "2i", 0.3925, 0.656, 0.8904], ["N", "2i", 0.0296, 0.1624, 0.778], ["N", "2i", 0.1704, 0.1628, 0.3092], ["N", "2i", 0.2539, 0.7218, 0.8911], ["N", "2i", 0.3423, 0.0456, 0.0443], ["N", "2i", 0.4155, 0.6624, 0.3875], ["H", "2i", 0.0601, 0.6392, 0.4888], ["H", "2i", 0.1122, 0.4887, 0.1913], ["H", "2i", 0.1298, 0.9618, 0.4408], ["H", "2i", 0.1468, 0.6225, 0.6465], ["H", "2i", 0.174, 0.4661, 0.5705], ["H", "2i", 0.2935, 0.9616, 0.6225], ["H", "2i", 0.3147, 0.4659, 0.1293], ["H", "2i", 0.3403, 0.825, 0.1465], ["H", "2i", 0.3382, 0.3245, 0.7993], ["H", "2i", 0.4065, 0.375, 0.3565], ["H", "2i", 0.4375, 0.1759, 0.5783], ["H", "2i", 0.4391, 0.3755, 0.9129], ["S", "2i", 0.1668, 0.3769, 0.9986]], "relaxed_in": "r²SCAN+rVV10", "starting_structure": "a measured one from the Crystallography Open Database"}, "ground_state": {"method": "r²SCAN+rVV10", "program": "dft", "energy_above_hull_meV_per_atom": 447, "magnetic_order": "none"}, "notes_on_the_results": {"notes": ["The conduction band comes within 0.02 eV of its bottom at the zone-boundary point k = (0, 0.5, 0) too.", "Electrons, whose edge lies at the zone-boundary point k = (0.5, 0, 0): 290 mₑ at 7° from [101], 360 at 4° from [10−1] and 2000 at 6° from the normal to the ac plane, with a harmonic mean of 440. Their band comes within 0.02 eV of that edge at the zone-boundary point k = (0, 0.5, 0), where the gap counts as direct. Their density-of-states mass, with all bands and valleys, is 18.0 mₑ. At the edge's own wavevector, the next band lies 0.41 eV higher. Among the states within 0.1 eV of the edge, that vertical distance falls to about 0.36 eV.", "Holes, whose edge lies at the zone-boundary point k = (0, 0.5, 0): 17.9 mₑ at 3° from the normal to the bc plane, 68 at 10° from the normal to the ab plane and 140 at 2° from b, with a harmonic mean of 38.7. Their density-of-states mass, with all bands and valleys, is 13.2 mₑ. At the edge's own wavevector, the next band lies 0.07 eV lower. Among the states within 0.1 eV of the edge, that vertical distance falls to zero.", "HSE06 puts the conduction bottom at zone-boundary point k = (0.5, 0.5, 0), so the electrons' masses may differ from these.", "HSE06 puts the valence top at zone-boundary point k = (0.5, 0.5, 0), so the holes' masses may differ from these.", "The remaining notes are on the crystal's structure and ground state.", "Its volume ends 6% smaller than in the measured structure from which it began. The calculation leaves out thermal and zero-point expansion."], "on_the_method": {"known_error": "We have no test on bands as narrow as its electrons' and holes', whose masses depend strongly on the functional, and whose real carriers often hop as small polarons."}}, "run_times": {"this_property": ["r²SCAN+rVV10 single point with band energies, 5 runs (72 atoms, 12 k-points): from 13 s (bands at 1 k-point) to 2.0 min (bands at 320 k-points) on 16 vCPUs (AMD EPYC), summing to 5.2 min.", "BoltzTraP2, band interpolation and Boltzmann transport (72 atoms, 9 bands, 81 irreducible k-points): 4 s on 4 vCPUs (AMD EPYC).", "Together these used 83 vCPU-minutes."]}}